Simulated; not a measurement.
{"formula": "Ca3Ni4Al2", "space_group": "C2/m", "property": "optical response and colour of a metal", "method": {"name": "r²SCAN", "program": "dft", "known_error": "In our tests on 21 metals, its reflectance near 633 nm missed the measured one by 4 percentage points in the median, but by 19 to 28 in copper, TiN and AuAl₂, and in an earlier test by 38 in VN."}, "notes": ["The spectrum is that of independent particles, without local fields or spin–orbit coupling. The free electrons' damping isn't calculated, but taken as 0.1 eV. The transitions between bands are smeared by 0.1 eV, and their lifetimes, which would smooth peaks and dips, are left out.", "A reflectance is a flat surface's at normal incidence, and the colour is that of its mirror reflection in daylight. They and ε are means over polarisations. The film is free-standing and has that mean ε, and the sunlight is AM1.5G. The sphere is far smaller than the wavelength, and a value for a range is a mean over photon energy.", "The lowest plasmon is taken as the first energy at which ε₁ rises through zero with an ε₂ under 2, or under 5 if that zero is sharp. The strongest peak of energy loss can lie far higher. Over 8 eV ε₁ often grazes zero, so the plasmon can be many eV wide, and another zero could have counted. Its energy hasn't been tested against measurement."], "values": {"unscreened_plasma_energy_of_free_electrons_eV": 4.08, "least_unscreened_plasma_energy_over_polarisations_eV": 2.33, "polarisation_of_plasmon_and_onset": "in the direction in which the crystal conducts best", "lowest_plasmon_eV": 11.72, "interband_onset_eV": null, "reflectance_percent": {"450 nm": 53, "550 nm": 53, "633 nm": 58, "650 nm": 59}, "permittivity_at_633_nm": {"ε1": -4.8, "ε2": 13}, "interband_ε2": {"0.5 eV": 71, "0.75 eV": 37, "1 eV": 19, "1.25 eV": 15, "1.5 eV": 16, "2 eV": 13, "3 eV": 8.6, "5 eV": 3.3}, "plasmonic_quality_−ε1/ε2_at_633_nm": 0.37, "colour_CIELAB": {"L*": 78, "a*": 3, "b*": 1, "C*": 4}, "sunlight_absorbed_by_an_opaque_piece_percent": 39, "daylight_through_a_10_nm_film_percent": 35, "width_of_hyperbolic_range_eV": 0.0, "absorption_of_a_small_sphere_in_water_um2_per_um3": {"400 to 700 nm": 23, "700 to 1350 nm": 6.0}, "mean_interband_ε2_from_800_to_2500_nm": 28}, "structure": {"cell": {"a": 10.368, "b": 4.071, "c": 8.199, "beta": 101.96}, "sites": [["Ca", "2a", 0, 0, 0], ["Ca", "4i", 0.3766, 0, 0.6185], ["Ni", "4i", 0.09, 0, 0.6387], ["Ni", "4i", 0.2559, 0, 0.915], ["Al", "4i", 0.3209, 0, 0.2169]], "relaxed_in": "r²SCAN", "starting_structure": "a calculated one from the Open Quantum Materials Database"}, "ground_state": {"method": "r²SCAN", "program": "dft", "energy_above_hull_meV_per_atom": 32, "magnetic_order": "none"}, "notes_on_the_results": {"notes": ["The free electrons' plasma energy is 4.08 eV (5.6 along b, 3.6 at 37° from c and 2.3 at 25° from a). The plasmon is given for light polarised in the direction in which the crystal conducts best. That polarisation's ε₁ first rises through zero at 6.09 eV, but with an ε₂ of 2.5 that is too damped to count as a plasmon. With such a loss a zero counts only if its width is under a fifth of its energy, and this one's width is more than that energy. The lowest zero that is sharp, or has little loss, is the plasmon at 11.72 eV.", "For light polarised in the direction in which the crystal conducts best, the ε₂ of the transitions between bands is already over 1 at 0.3 eV, the lowest energy that is looked at, so no onset is given. A clear window, in which it stays under 1 just above the plasmon, is looked for only where the plasmon lies under 5 eV.", "At 633 nm, by axis, ε is −9.7 + 9.0i along b, −6.7 + 16i at 31° from c and 1.9 + 15i at 19° from a. Depending on the polarisation, the reflectance runs from 46 to 69%, a contrast of 22 points by the unrounded values.", "Between 0.5 and 5 eV, a small sphere of it in water absorbs with its most prominent peak at 4.73 eV, where its cross-section for each volume is 136 μm² per μm³ and ε is −2.6 + 2.3i for the polarisation that absorbs most. The sphere's plasmon needs ε₁ near −3.5 and a small ε₂.", "From 1.06 eV to 2.77 eV, ε₁ is negative for one polarisation and positive for another, and that is the widest of several such stretches. But to count as hyperbolic it has to be larger in size than ε₂ in both, and no such range is 0.05 eV wide. Within that stretch it comes nearest at 1.36 eV, where ε is −23 + 13i along b and 6.7 + 13i at 14° from a."]}, "run_times": {"this_property": ["r²SCAN single point with independent-particle optics (9 atoms, 432 k-points, 141 bands, k·p interpolation between the k-points): 60 s on 16 vCPUs (AMD EPYC)."]}}